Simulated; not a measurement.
{"formula": "CuTa2F12", "space_group": "P-1", "property": "lattice thermal conductivity", "of": {"temperature_K": 300}, "method": {"name": "the phonons' Boltzmann equation with three-phonon, four-phonon and isotope scattering but none by spins, and wave-like tunnelling between branches, on forces from r²SCAN+rVV10", "program": "The DFT code, phono3py 4.13 and FourPhonon 1.3, with our own scripts for the force constants", "known_error": "Our test against measurement left out runs that failed such a check."}, "notes": ["The crystal is taken as perfectly ordered, and any mixing of its elements on one kind of site, as in a solid solution, would usually lower the conductivity, and greatly if their masses differ widely.", "The forces are those of the ferromagnetic state that was calculated, at 0 K. Heat that the spins carry is left out, and so is their scattering of phonons. That scattering would lower the lattice's part, above all where the spins are disordered. In our test at 300 K, MnF₂, MnO and MnTe, and NiO and Fe₂O₃ with a U, came out at 0.7 to 1.4 times their measured conductivities, but Cr₂O₃ at 3.4 times.", "An element's sites are numbered in the order in which the structure lists them.", "Wavevectors q are in the reciprocal axes of the conventional cell.", "The values leave out spin–orbit coupling.", "The remaining notes are on the crystal's structure and ground state.", "Without a U, the gap in r²SCAN+rVV10 of a compound with moments on an open d shell can be several times too narrow.", "r²SCAN+rVV10 can choose the wrong magnetic order, or give one to a crystal that really has none."], "caution": "Some of these results are doubtful; see the notes after them.", "values": {"conductivity_W_per_m_K": null}, "structure": {"cell": {"a": 4.951, "b": 5.317, "c": 8.668, "alpha": 75.48, "beta": 87.96, "gamma": 62.98}, "sites": [["Cu", "1a", 0, 0, 0], ["Ta", "2i", 0.2236, 0.5142, 0.728], ["F", "2i", 0.1943, 0.2554, 0.2778], ["F", "2i", 0.1874, 0.2486, 0.9313], ["F", "2i", 0.1938, 0.2623, 0.6244], ["F", "2i", 0.2497, 0.7437, 0.8729], ["F", "2i", 0.29, 0.7452, 0.5494], ["F", "2i", 0.3496, 0.7205, 0.2055]], "relaxed_in": "r²SCAN+rVV10", "starting_structure": "a guess, made by putting other elements into another crystal's structure, and relaxing or resizing it with learned potentials"}, "ground_state": {"method": "r²SCAN+rVV10", "program": "dft", "energy_above_hull_meV_per_atom": 0, "magnetic_order": "ferromagnetic", "kind_of_order_is_decided_in_this_method": false}, "notes_on_the_results": {"notes": ["The conductivity isn't settled, since much of the heat would pass by tunnelling between modes, which this method overestimates in a crystal of weakly bound layers, chains or molecules.", "The solution itself came to 1.31 W/(m K), as a mean over directions. That and the figures below may be far off, and count as no values. The force constants were fitted to the forces in 142 randomly displaced supercells, with Born charges found by perturbation theory with PBEsol+U, on the crystal as relaxed in that, with a U of 7 eV on Cu.", "By direction, the solution came to 1.27 W/(m K) along a, 1.80 along b and 1.03 along c, and its principal values are 0.97, 1.16 and 1.80. The lowest lies 4° from the normal to a and b. The lowest isn't settled, since much of it is tunnelling between modes, which this method overestimates across weakly bound layers or chains.", "The heat capacity is 2.59 MJ/(m³ K). In displacements as large as classical thermal motion's, the cubic forces are 18% of the harmonic ones. The strongest bonds set that figure, which says little of a loosely held atom. Over all the modes, most of which carry little heat, the phonons' widths are on average 5.5% of their frequencies. Four-phonon collisions make 22% of the scattering of those that carry the heat.", "Half of the heat is carried by phonons below 37 cm⁻¹, and nine tenths below 238, in a spectrum that reaches 741. Half is carried by free paths of over 7.0 nm, in modes that hold 1.4% of the heat capacity. Half is carried by phonons that are faster than 1.7 km/s, and half by those that live longer than 4.2 ps. These medians follow whichever modes still carry the heat, so more scattering can raise them.", "By frequency, in steps of 100 cm⁻¹ from zero, the shares of the heat are 80, 7, 6, 1, 1 and 3%, with 3% above 600. By branch, counted from the lowest at each wavevector, the first 6 carry 25, 25, 22, 2, 2 and 2%, and the other 39 together 21%.", "These are the 8 modes with the largest shares of the heat on this mesh of 495 wavevectors, each with its number of equivalent wavevectors, its frequency, speed and lifetime, and their joint share: branch 1 at q = (1/11, 0, 0), ×2, 8 cm⁻¹, 2.3 km/s, 32 ps, 2.5%; branch 3 at q = (0, 1/9, 0), ×2, 28 cm⁻¹, 3.4 km/s, 13 ps, 2.3%; branch 3 at q = (1/11, 0, 0), ×2, 18 cm⁻¹, 2.8 km/s, 17 ps, 1.9%; branch 3 at q = (1/11, 1/9, 0), ×2, 23 cm⁻¹, 3.1 km/s, 12 ps, 1.9%; branch 2 at q = (0, 1/9, 0), ×2, 16 cm⁻¹, 2.1 km/s, 23 ps, 1.6%; branch 1 at q = (1/11, 1/9, 0), ×2, 12 cm⁻¹, 1.8 km/s, 24 ps, 1.2%; branch 2 at q = (1/11, 1/9, 0), ×2, 15 cm⁻¹, 2.0 km/s, 18 ps, 1.2%; branch 3 at q = (0, 1/9, 1/5), ×2, 32 cm⁻¹, 3.2 km/s, 6.8 ps, 1.1%. The modes nearest Γ also stand for the longer waves that the mesh misses, so their shares, and those of the lowest frequencies, depend on the mesh. The four-phonon rates are sampled at random, so the lifetime and share of a mode that is scattered mostly that way can be far off.", "It would be 27% higher without four-phonon scattering, the same with one isotope of each element, and the same by relaxation times, which treat every collision as resisting the flow. Tunnelling between modes gives 27% of it, or 0.35 W/(m K), which is left out of the shares of the heat above. Our own correction for the longest sound waves, which phono3py's mesh samples poorly, gives 9% of the conductivity. In grains of 100 nm, whose walls scatter every phonon, it is 1.19 W/(m K), or 91% as much. That includes 0.35 W/(m K) of tunnelling, which was calculated again with the walls' scattering added to the modes' widths. Of the heat in those grains, tunnelling aside, half is carried below 43 cm⁻¹ and nine tenths below 258, and the lowest three branches carry 68%. Tunnelling isn't calculated again for the mean values without four-phonon scattering and with one isotope of each element, but is held at 0.35 W/(m K).", "By the fitted force constants, the lowest optical mode at Γ is 61 cm⁻¹, with 59% of its kinetic energy on Ta and 41% on F (11% on F1); and the lowest mode of the waves that double the cell, at q = (0, 0, 1/2), is 26 cm⁻¹, moving the atoms mostly along b, with 54% of its kinetic energy on Ta, 33% on F and 12% on Cu. Under 40 cm⁻¹ the fit can be off by tens of cm⁻¹, and can hide a weak instability. A mode can be low because its atoms are heavy, so these shares needn't show which atom is held most loosely.", "At 300 K its phonons are strongly damped. Heat then also shifts their frequencies, which is left out, and can change the value by a third or more.", "A separate calculation of its harmonic spectrum, by frozen waves, found no imaginary mode at its own wavevectors.", "The remaining notes are on the crystal's structure and ground state.", "The magnetic order is undecided, since the lowest states are too close to rank with confidence."]}, "run_times": {"this_property": ["Drawing of randomly displaced supercells: 3 s on 4 vCPUs (AMD EPYC).", "r²SCAN+rVV10 single point, 146 runs (spin-polarised): from 10 s (45 atoms, 2×2×2 k-mesh) to 65 s (75 atoms, 18 k-points) on 16 vCPUs (AMD EPYC), summing to 57 min.", "PBEsol+U single point, 4 runs (15 atoms, spin-polarised): from 10 s (24 k-points, light settings) to 19 s (60 k-points) on 4 vCPUs (AMD EPYC), summing to 55 s.", "PBEsol+U search for the lowest filling of the orbitals, 2 runs (15 atoms, spin-polarised, light settings): 6 s (12 k-points) and 33 s (18 k-points) on 4 vCPUs (AMD EPYC).", "PBEsol+U relaxation, 3 runs (15 atoms, spin-polarised): from 10 s (48 k-points, 2 steps) to 29 s (60 k-points, 12 steps) on 16 vCPUs (AMD EPYC), summing to 58 s.", "PBEsol+U single point with band energies, 2 runs (15 atoms, 168 k-points, spin-polarised): 14 s (bands at 23 k-points) and 24 s (bands at 133 k-points) on 16 vCPUs (AMD EPYC).", "PBEsol+U DFPT permittivity and Born charges with their ground state (15 atoms, 48 k-points, further k-points of its own for the field's response, spin-polarised): 49 s on 16 vCPUs (AMD EPYC).", "phono3py and FourPhonon, phonon Boltzmann transport with three-phonon scattering and randomly sampled four-phonon processes, after a fit of force constants to given forces (15 atoms, 495 three-phonon q-points): 8.9 min on 16 vCPUs (AMD EPYC).", "Together these used 18 vCPU-hours."]}}